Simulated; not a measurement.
{"material": "amorphous Si₈₇B₁₃ oxynitride with 57% N", "nominal_atomic_percent": {"B": 5.19, "N": 34.25, "O": 25.84, "Si": 34.72}, "how_its_cells_were_made": "The learned potential PET-MAD-S 1.6 cooled 6 melts of about 100 atoms (starting temperature 3700 to 4500 K) at 100 to 120 K/ps, with its pressure corrected to DFT's, to 45% of their starting temperature, and then to 300 K in a few ps. VASP, in r²SCAN+rVV10 without spin, then relaxed each glass's atoms and volume at 0 K. Springs kept the hot anions from pairing. So fast a quench leaves more disorder than a real glass has, and the composition may really crystallise or unmix.", "caution": "Some of these results are doubtful; see the notes after them.", "cell": "Number 3 of 6. One cell's values scatter about the glass's.", "atoms_in_the_cell": {"B": 6, "N": 34, "O": 26, "Si": 34}, "structure": {"method": "A learned potential's quench, last relaxed in r²SCAN+rVV10 by our DFT code.", "cubic_cell_side_angstrom": 10.849, "positions_angstrom": {"B": [[1.41, 0.02, 7.37], [8.47, 0.52, 4.99], [7.32, 6.66, 9.77], [2.68, 4.08, 2.56], [9.86, 4.44, 5.8], [5.23, 6.53, 6.19]], "N": [[2.0, 9.3, 0.29], [3.45, 10.84, 2.25], [8.52, 4.23, 5.26], [6.17, 1.61, 9.81], [5.54, 1.75, 2.52], [6.21, 10.37, 1.17], [1.9, 9.84, 8.34], [4.22, 10.74, 9.25], [9.89, 0.68, 4.63], [4.36, 5.95, 7.3], [8.54, 6.72, 10.36], [7.87, 1.7, 0.74], [2.48, 1.95, 9.26], [2.06, 1.08, 6.73], [10.5, 6.9, 0.96], [0.79, 7.31, 3.42], [0.16, 2.93, 9.51], [3.71, 7.92, 9.51], [7.4, 1.31, 4.5], [2.25, 6.38, 5.7], [8.81, 9.31, 0.35], [2.4, 6.68, 0.84], [6.17, 3.6, 5.24], [10.02, 3.98, 7.16], [6.13, 6.63, 9.31], [0.71, 10.17, 2.77], [2.04, 4.02, 7.56], [0.06, 5.42, 9.43], [1.9, 1.1, 0.58], [8.36, 0.13, 9.01], [10.49, 8.46, 9.38], [1.67, 5.06, 2.96], [8.43, 10.35, 6.09], [0.04, 0.07, 9.99]], "O": [[8.14, 1.93, 7.09], [4.35, 1.74, 0.53], [4.68, 1.4, 4.97], [3.69, 4.44, 1.63], [7.75, 8.03, 2.06], [3.81, 5.24, 9.88], [4.48, 2.3, 7.45], [9.75, 3.88, 0.91], [4.31, 8.45, 1.51], [3.6, 3.9, 5.61], [10.18, 1.65, 2.1], [10.82, 9.04, 5.19], [4.68, 7.28, 5.19], [8.52, 2.98, 9.37], [0.01, 10.71, 7.21], [2.81, 2.73, 2.91], [7.34, 4.39, 7.65], [3.77, 8.76, 6.95], [2.53, 8.91, 4.61], [6.18, 0.27, 7.36], [8.11, 3.32, 2.85], [8.67, 10.41, 2.7], [10.83, 5.09, 5.12], [5.57, 10.08, 3.68], [1.56, 4.26, 0.42], [6.56, 6.27, 6.06]], "Si": [[8.9, 7.66, 0.95], [0.95, 1.53, 10.02], [8.55, 3.32, 7.8], [10.14, 10.35, 5.85], [1.01, 8.9, 3.95], [7.11, 4.76, 6.1], [7.73, 9.68, 1.59], [6.14, 1.28, 0.85], [7.82, 0.35, 7.4], [3.3, 0.99, 10.32], [8.96, 2.65, 1.65], [5.3, 0.99, 8.5], [10.26, 6.86, 10.0], [0.05, 4.16, 10.66], [7.85, 1.6, 9.88], [4.78, 2.8, 5.76], [1.89, 10.53, 1.53], [0.99, 9.5, 9.71], [2.63, 2.31, 7.62], [1.07, 6.51, 1.93], [4.86, 9.84, 2.18], [9.48, 9.94, 9.8], [3.23, 7.89, 5.65], [3.49, 9.31, 8.47], [3.85, 1.69, 2.19], [5.85, 0.84, 3.95], [4.54, 6.43, 8.98], [3.2, 8.08, 0.33], [3.0, 5.09, 6.6], [7.61, 3.05, 4.37], [1.18, 5.9, 4.39], [0.46, 4.14, 8.27], [2.94, 5.14, 0.38], [10.11, 0.3, 3.0]]}}, "density": {"method": "The volume that VASP's r²SCAN+rVV10 gave after the learned potential's quench.", "known_error": "It was 4% from the measured density (root mean square) in 45 oxide glasses and dense films.", "g_per_cm3": 2.49}, "thermal_conductivity": {"method": "Calculated by the harmonic theory of Allen and Feldman, in r²SCAN+rVV10 without spin, by our plane-wave PAW DFT code. That relaxed the cell's atoms again at its volume, to 0.003 eV/Å, and found its force constants by perturbation theory, at 500 eV and Γ. They were interpolated to 4×4×4 wavevectors, with the long-ranged forces of the Born charges. A mode's diffusivity sums its couplings to the others by the heat flux, and we gave that sum's delta function a Gaussian's standard deviation of 1.8 meV, which is four spacings of the lower half of the modes. The modes have Bose–Einstein statistics, and the structure is frozen at every temperature. Anharmonicity, the long free paths of sound waves, any electrons' heat and a film's interfaces are left out.", "known_error": "It usually reads low, and it failed its check on films. For about 55 bulk oxide glasses at room temperature, it gave a median 0.8 of the measured value, and 0.65 to 1.1 for eight in ten. About a quarter of those were measured as diffusivities, which we multiplied by our own heat capacities. For 19 oxide and nitride films the median was 0.8 too, but that range was 0.5 to 1.6, and it predicted the changes between one laboratory's films no better than assuming none. In–Zn and In–Ga–Zn oxides read 0.45 to 0.75, and no oxide of Hf or Zr could be checked. Other temperatures are nearly unchecked, and the cold values can be much lower still, as Si₃N₄'s was at 100 K.", "at_300_k_w_per_m_k": 0.961, "along_x_y_and_z_at_300_k_w_per_m_k": [1.12, 0.817, 0.95], "by_temperature_w_per_m_k": {"100 K": 0.373, "150 K": 0.58, "200 K": 0.742, "250 K": 0.866, "300 K": 0.961, "400 K": 1.09, "500 K": 1.18, "600 K": 1.23}}, "dielectric_response": {"method": "Perturbation theory in r²SCAN+rVV10 by our DFT code, on a shifted 2×2×2 mesh, with the ions' part from the harmonic modes at Γ. One soft mode can dominate that part in a cell.", "known_error": "These weren't themselves checked against measurements. In 356 oxide cells both constants were a median 2% above those of a method in VASP, whose static constant erred by about 25% against measured oxides. That one was 1.6 to 1.8 times too high for five of nine films with much La or Zr, and only 0.4 to 0.6 of the four highest measured constants, those of Nb₂O₅, SrTa₂O₆, LaLuO₃ and a bismuth borate.", "electronic_dielectric_constant": 2.99, "static_dielectric_constant": 5.56, "mean_born_charges_e": {"B": 2.09, "N": -2.15, "O": -1.8, "Si": 3.16}}, "notes_on_the_results": {"caution": ["In this cell, as last relaxed in r²SCAN+rVV10 by our DFT code, boron has only two neighbours within 2 Å at 1 of 6 sites. The learned potential's fast quench often leaves such atoms, which a real glass needn't have. In r²SCAN+rVV10, cells with them typically have a harmonic mode at 1,800 to 2,100 cm⁻¹, which cells without them lack."]}, "run_times": ["r²SCAN+rVV10 relaxation, perturbation theory with a field and Allen–Feldman sums in our DFT code (100 atoms): 354 s on 16 vCPUs (AMD EPYC)."]}